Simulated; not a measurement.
{"formula": "Ca2VF8", "space_group": "C2/m", "property": "band gap", "method": {"name": "HSE06, without phonons or spin–orbit coupling", "program": "dft", "known_error": "In our tests on 44 magnetic insulators of 3d metals, HSE06 missed the measured gap, mostly an edge of absorption, by 0.7 eV on average, and was usually too wide."}, "notes": ["The least direct gap is taken within one spin.", "HSE06's band edges were sought on its k-mesh, at points where the ground state's bands lie at or near their edges, and where its own levels pointed to a narrower gap. So a place that symmetry doesn't fix is usually taken from those bands, and is only rough.", "Excitations within a partly filled d shell can absorb light far below this gap.", "Coordinates of k are in the reciprocal axes of the conventional cell.", "The remaining notes are on the crystal's structure and ground state.", "r²SCAN+U can choose the wrong magnetic order, or give one to a crystal that really has none.", "A U can give moments to a compound with one d electron that really has none, as it does the metal SrVO₃, and VO₂, whose ions really pair."], "caution": "The crystal's structure or ground state is in some doubt; see the notes after the results.", "values": {"band_gap_eV": 3.66, "gap_type": "indirect, but nearly direct", "valence_top_at": "near k = (0.76, 0.46, −0.35)", "conduction_bottom_at": "zone-boundary point k = (0, 0, 0.5)", "least_direct_gap_eV": 3.69, "least_direct_gap_at": "zone-boundary point k = (0.5, 0.5, −0.5)", "sizes_of_the_largest_moments_within_atomic_spheres_μB": {"V": 0.76}}, "structure": {"cell": {"a": 9.479, "b": 7.186, "c": 4.497, "beta": 109.93}, "sites": [["Ca", "4i", 0.3414, 0, 0.6389], ["V", "2a", 0, 0, 0], ["F", "4i", 0.1178, 0, 0.7677], ["F", "4i", 0.4075, 0, 0.1899], ["F", "8j", 0.1288, 0.1796, 0.2631]], "relaxed_in": "r²SCAN+U (U = 1 eV on V)", "starting_structure": "a guess, made by putting other elements into another crystal's structure, and relaxing or resizing it with learned potentials"}, "ground_state": {"method": "r²SCAN+U", "program": "dft", "energy_above_hull_meV_per_atom": 0, "band_gap_eV": 1.73, "magnetic_order": "ferromagnetic", "kind_of_order_is_decided_in_this_method": false}, "notes_on_the_results": {"notes": ["Both edges belong to the majority spin.", "The remaining notes are on the crystal's structure and ground state.", "The magnetic order is undecided, since the lowest states are too close to rank with confidence."]}, "run_times": {"this_property": ["HSE06 single point with band energies (11 atoms, 60 k-points, bands at 5 k-points, spin-polarised): 40 s on 16 vCPUs (AMD EPYC)."]}}